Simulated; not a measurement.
{"formula": "BiVO4", "space_group": "I4_1/amd", "property": "point defect", "of": {"defect": "O vacancy"}, "method": {"name": "HSE06 supercell at one k-point, with the atoms held where r²SCAN left them after a search in PBEsol, and corrected for its size", "program": "VASP 6.6.1, with our DFT code for the band gap and the permittivities, and pydefect 0.10.1 for the correction", "known_error": "Seven anion vacancies' levels were 0.5 eV from measured ones on average."}, "notes": ["Charges from +2 to 0 were calculated, in a supercell of 48 atoms whose images lie 9.7 Å apart. There, at one mean-value k-point, away from Γ, VASP relaxed six defect structures with PBEsol, and then, with r²SCAN, the best at each charge that the defect held. A relaxation stops, often at its first step in the second functional, once it is predicted to gain under 4 meV more in the first or 8 meV in the second, and that gain is counted. One that runs out of steps may have up to 50 meV left. The size correction (after Kumagai and Oba) uses a static permittivity of 49 to 52 by axis.", "Only the nearest neighbours are listed, so longer bonds may be left out.", "In such a compound of Bi and V, HSE06's gap may be too wide as well as too narrow, and the levels' depths err with it.", "The remaining notes are on the crystal's structure and ground state.", "With spin–orbit coupling a gap in r²SCAN is usually too narrow, so it needn't be nearer the real one than the gap without."], "caution": "Some of these results are doubtful; see the notes after them.", "values": {"host_band_gap_eV": 3.74, "stable_charges": [2, 1, 0], "further_charges_may_be_stable": true, "transition_levels": [{"charges": "+2/+1", "above_valence_band_eV": 2.51, "below_conduction_band_eV": 1.24}, {"charges": "+1/0", "above_valence_band_eV": 3.48, "below_conduction_band_eV": 0.27}]}, "structure": {"origin_choice": 2, "cell": {"a": 7.303, "c": 6.441}, "sites": [["Bi", "4a", 0, 0.75, 0.125], ["V", "4b", 0, 0.25, 0.375], ["O", "16h", 0, 0.0689, 0.2059]], "relaxed_in": "r²SCAN", "starting_structure": "a measured one from the Crystallography Open Database"}, "ground_state": {"method": "r²SCAN", "program": "our DFT code", "energy_above_hull_meV_per_atom": 0, "magnetic_order": "none"}, "notes_on_the_results": {"notes": ["VASP then ran HSE06 on three of the defect's structures and on the perfect cell, with the atoms held. Those are the states that were stable in r²SCAN or might become so, and the hybrid hasn't tested any other charge. The valence-band top is the perfect cell's highest level, moved by r²SCAN's step from its k-point to the true top, and the gap of 3.7 eV is HSE06's by our DFT code. These values leave out spin–orbit coupling, which narrows the ground state's gap by 0.20 eV.", "As the Fermi level rises through the gap, the defect's charge goes from +2 to +1, then 0. (+2/+1) lies 2.51 eV above the valence-band top and 1.24 eV below the conduction-band bottom. (+1/0) lies 3.48 eV above the valence-band top and 0.27 eV below the conduction-band bottom. No negative state was found to be stable in the gap.", "Counting from the valence-band top, the study from r²SCAN's energies, in the same gap, has (+2/+1) at 2.68 eV; (+1/0) at 3.11 eV.", "At a charge of +2, one O atom nearby moves 2.4 Å, into the empty site (so that the vacancy is then on that atom's site), and then has 1 V at 1.68 Å. At a charge of +1, with one unpaired electron and 88% of the atoms' spin on one V, one O atom nearby moves 2.6 Å, into the empty site (so that the vacancy is then on that atom's site), and then has 1 V at 1.72 Å. At a charge of 0, its nearest V (at first 1.71 Å away) moves about 0.05 Å outwards.", "At a charge of +1, HSE06 leaves a force of 0.8 eV/Å, net of any in the perfect cell, on an atom, so that state might gain up to some tenths of an eV by relaxing.", "No run was made at a negative charge, since the search stops where PBEsol shows no level of the defect's own for more electrons, so such a state isn't ruled out.", "Another form of this crystal is 1 meV per atom lower, so this one may be unstable to a distortion that this supercell can't hold.", "The remaining notes are on the crystal's structure and ground state.", "Without spin–orbit coupling, a wide gap in r²SCAN of an oxide of Bi is typically within about 10% of the measured edge of absorption."]}, "run_times": {"this_property": ["Our DFT code, r²SCAN single point (12 atoms, 4×4×4 k-mesh): 8 s on 4 vCPUs (AMD EPYC).", "Our DFT code, HSE06 single point with band energies (12 atoms, 4×4×4 k-mesh, bands at 3 k-points): 38 s on 16 vCPUs (AMD EPYC).", "Our DFT code, r²SCAN single point with band energies (12 atoms, 5×5×5 k-mesh, bands at 4 k-points): 7 s on 4 vCPUs (AMD EPYC).", "Our DFT code, r²SCAN DFPT Γ-point phonons, permittivity and Born charges with their ground state (12 atoms, 5×5×5 k-mesh, further k-points of its own for the field's response): 34 s on 16 vCPUs (AMD EPYC).", "pydefect, finite-size charge corrections, 8 runs: 2 to 3 s each on 4 vCPUs, summing to 18 s.", "Its runs, timed or not, include those on the perfect crystal, and the semilocal search for the defect's structures."]}}